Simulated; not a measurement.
{"formula": "V6FeCo", "space_group": "Pm-3", "property": "magnetic ground state among collinear orders", "method": {"name": "r²SCAN", "program": "dft", "known_error": "On metals of V to Ni other than oxides and halides in our tests, it told rightly whether a magnet has a net moment or is an antiferromagnet in 82 of 96, made strong magnets' net moments 14% too large on average, and gave moments to 13 of 22 that have no magnetic order. Its competing phases and elements may have used one too. Put on one zero, their energies agreed within 0.13 meV per atom in nine of ten, but about one magnetic run in fifty ended in another state."}, "notes": ["The moments are spins alone, and a site's is that within a sphere whose radius is about 0.4 of its atom's shortest bond.", "r²SCAN puts the magnetic metals Cr, Fe and Co too low in energy beside many of their compounds, so one that has been made can seem unstable, most of all where that element is among its competing phases.", "Plain r²SCAN's moments in the antiferromagnetic metals that we tested were about right where the measured ones are large, but 1 to 2 μB too high where those are about 2 μB or less. Plain r²SCAN also gives moments, small or large, to many metals that have no magnetic order."], "caution": "Some of these results are doubtful; see the notes after them.", "structure": {"cell": {"a": 4.626}, "sites": [["V", "6f", 0.2496, 0, 0.5], ["Fe", "1a", 0, 0, 0], ["Co", "1b", 0.5, 0.5, 0.5]], "relaxed_in": "r²SCAN", "starting_structure": "a calculated one from the Open Quantum Materials Database"}, "values": {"magnetic_order": "antiferromagnetic", "kind_of_order_is_decided_in_this_method": true, "net_moment_μB_per_formula_unit": 0.0, "site_moments_μB": {"Fe": [1.53, -1.53]}, "list_of_orders": [{"order": "the ground state's order (spins opposed in all of the Fe–Fe pairs at 4.62 Å)", "energy_meV_per_magnetic_atom": -26}, {"order": "spins opposed in 2/3 of the Fe–Fe pairs at 4.62 Å", "energy_meV_per_magnetic_atom": -7.6}, {"order": "spins opposed in 1/3 of the Fe–Fe pairs at 4.62 Å (1.0 μB on Fe)", "energy_meV_per_magnetic_atom": -1.5}, {"order": "parallel spins on Fe (0.9 μB on Fe)", "energy_meV_per_magnetic_atom": 0}]}, "ground_state": {"method": "r²SCAN", "program": "dft", "energy_above_hull_meV_per_atom": 4}, "notes_on_the_results": {"notes": ["By their coarse meshes of k-points, the list's energies can be several meV off.", "Spins are opposed in all of the Fe–Fe pairs at 4.63 Å and in none at 6.54 Å. The spins form alternating (111) layers, 2.7 Å apart.", "This is the lowest state found from 16 collinear starts. The list's distances and energies, per Fe, are from rougher runs with fewer k-points, on the structure relaxed from parallel spins. With the two compared states relaxed and with the full k-points, this state lies 25 meV per Fe below the state whose large Fe spins are parallel. The list leaves out the state without moments, which lies at +5.2."]}}